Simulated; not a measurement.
{"formula": "Ni7Sn2GeAs2", "space_group": "I4/mmm", "property": "relaxed structure and formation energy", "method": {"name": "r²SCAN", "program": "dft", "known_error": "On alloys and other crystals with few anions or none in our tests, it missed measured formation enthalpies by 0.05 eV per atom and volumes by 1.5% on average. Its competing phases and elements may have used any of our builds. Put on one zero, their energies agreed within 0.13 meV per atom in nine of ten, but about one magnetic run in fifty ended in another state."}, "notes": ["A learned potential took the relaxation's first steps, and DFT finished it. No distortion of lower symmetry was looked for, except any that an order of spins or orbitals brings, so the crystal may be unstable against one.", "The values with spin–orbit coupling rest on a further run, with no atom moved. All the others leave it out.", "The hull is built from a list of measured and predicted phases of these elements, in the same method. Most of those were relaxed by a learned potential and then loosely by DFT, which in a few left the potential's cell as it was.", "In our tests the cohesive energies of 22 transition metals missed by 0.4 eV per atom on average, and a compound carries its elements' errors in proportion.", "The states at the Fermi level are averaged over about 0.1 eV.", "A label such as Ni1 counts that element's sites, in the structure's order.", "Our list of phases has no other structure of this formula, so none was compared.", "r²SCAN puts grey tin, the reference for Sn, about 0.1 eV per atom too far below white tin, the metal (against the real difference in Mehl et al., arXiv:2010.07168). So a metal's formation energy can be about 0.1 eV too high for each Sn atom, as our fit to measured intermetallics also finds, with a wide scatter. That changes its energy above the hull only where elemental Sn is a competing phase."], "structure": {"cell": {"a": 3.547, "c": 28.792}, "sites": [["Ni", "2a", 0, 0, 0], ["Ni", "4e", 0, 0, 0.1922], ["Ni", "8g", 0, 0.5, 0.0615], ["Sn", "4e", 0, 0, 0.2873], ["Ge", "2b", 0, 0, 0.5], ["As", "4e", 0, 0, 0.1127]], "relaxed_in": "r²SCAN", "before_relaxation": {"source": "a calculated one from the Alexandria database", "space_group": "I4/mmm", "cell": {"a": 3.585, "c": 29.152}, "sites": [["Ni", "2a", 0, 0, 0], ["Ni", "4e", 0, 0, 0.1922], ["Ni", "8g", 0, 0.5, 0.0618], ["Sn", "4e", 0, 0, 0.2874], ["Ge", "2b", 0, 0, 0.5], ["As", "4e", 0, 0, 0.1132]]}}, "values": {"formation_energy_eV_per_atom": -0.202, "energy_above_hull_meV_per_atom": 70, "cohesive_energy_eV_per_atom": 4.26, "band_gap_eV": 0.0, "states_at_fermi_level_per_eV_per_atom": 0.3, "unenhanced_sommerfeld_coefficient_mJ_per_K2_per_mol_of_atoms": 0.7, "density_g_per_cm3": 7.98, "volume_Å3_per_atom": 15.09, "magnetic_order": "none", "formation_energy_with_spin_orbit_eV_per_atom": -0.2, "band_gap_with_spin_orbit_eV": 0.0, "states_at_fermi_level_with_spin_orbit_per_eV_per_atom": 0.3, "dimensions_of_bonding": 3, "is_polar": false, "nearest_neighbours_Å": {"Ni–As": 2.29, "Ni–Ge": 2.51, "Ni–Ni": 2.51, "Ni–Sn": 2.58}, "neighbours": {"Ni1": "8 Ni at 2.51 Å and 4 Ge at 2.51 Å [cuboctahedron]", "Ni2": "1 As at 2.29 Å and 5 Sn (4 at 2.58 and 1 at 2.74 Å)", "Ni3": "2 As at 2.31 Å, 6 Ni at 2.51 Å and 2 Ge at 2.51 Å", "Sn": "5 Ni (4 at 2.58 and 1 at 2.74 Å) [square pyramid]", "Ge": "12 Ni at 2.51 Å [cuboctahedron]", "As": "5 Ni (1 at 2.29 and 4 at 2.31 Å)"}, "shortest_distances_of_other_pairs_Å": {"Sn–Sn": 3.3, "Ge–Ge": 3.55}, "lowest_mixture_of_other_formulas": [{"formula": "Ni2SnAs", "space_group": "Pmmn", "share_of_atoms": 0.667, "formation_energy_eV_per_atom": -0.284, "structure_is_by_analogy": true}, {"formula": "Ni3Ge", "space_group": "Pm-3m", "share_of_atoms": 0.333, "formation_energy_eV_per_atom": -0.244, "structure_is_from": "the Materials Project"}], "energy_above_that_mixture_meV_per_atom": 70}, "notes_on_the_results": {"notes": ["The formation energy is relative to ferromagnetic fcc Ni, grey Sn, diamond Ge and black As (not its usual form).", "No lower state came from starting with parallel spins."]}, "run_times": {"relaxation_and_ground_state": ["The learned potential PET-OMat, first guess at the structure, which DFT may not use (12 atoms): 6 s on 4 vCPUs (AMD EPYC).", "r²SCAN single point, 5 runs (12 atoms): from 9 s (200 k-points, light settings) to 23 s (484 k-points) on 4 vCPUs (Intel Xeon), summing to 84 s.", "r²SCAN relaxation (12 atoms, 256 k-points, 6 steps): 12 s on 16 vCPUs (Intel Xeon).", "r²SCAN single point with band energies (12 atoms, 256 k-points, bands at 151 k-points): 8 s on 16 vCPUs (Intel Xeon).", "r²SCAN single point with density of states (12 atoms, 121 k-points, 968-point k-mesh for the density of states): 32 s on 4 vCPUs (Intel Xeon).", "r²SCAN+SOC single point with density of states (12 atoms, 121 k-points, 968-point k-mesh for the density of states): 30 s on 16 vCPUs (Intel Xeon).", "Together these used 21 vCPU-minutes."]}}